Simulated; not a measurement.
{"film": "CuAl", "face": "η₂-CuAl(001)", "precursor": "Cu(hfac)(cod)", "co_reactants": ["Al(C2H5)3"], "abbreviations": {"cod": "1,5-cyclooctadiene, C8H12", "Hhfac": "hexafluoroacetylacetone (enol), C5H2O2F6", "hfac": "hexafluoroacetylacetonate, C5HO2F6"}, "about": "A calculated cycle of thermal atomic layer deposition (ALD), in growth on one face of the film itself, so it says nothing of nucleation on another material. Its values are calculated, and use a measurement only where they say so. The precursor and the process may never have been tried, and volatility wasn't calculated. * marks an adsorbed species, (g) a gas and (s) a solid. Formulas show which atoms are joined, and no multiple bonds.", "caveat": "In rev-vdW-DF2's tests of this slab with Cl, CO and an adatom, a finer k-mesh than the energies' moved an energy of adsorption by up to 0.02 eV (1.6%), a wider cell (where the site was the same) by 0.01 eV (1.1%), and more held layers by 0.05 eV (3.6%), where the percentages are of those energies' mean size. The film is taken to be this form of the crystal, though it may grow in another, or be amorphous.", "series": ["Thermal ALD on η₂-CuAl(001) with Al(C2H5)3, in which the metal's precursor changes", "Thermal ALD on η₂-CuAl(001) from Cu(hfac)(cod), in which the co-reactant changes", "Thermal ALD from Cu(hfac)(cod) and Al(C2H5)3, in which the film or its face changes"], "conditions": "Cu(hfac)(cod) at 10 Pa for 2 s, then Al(C2H5)3 at 100 Pa for 10 s, each followed by 5 s in vacuum. Single Al(C2H5)3 units are in equilibrium with larger molecules, which are taken to land as such units with no barrier.", "method": {"slab": "The slab was cut from the crystal at rev-vdW-DF2's lattice (a = 12.064, b = 4.085, c = 6.914 Å), and is 11.3 Å thick, with its lowest 70% of atoms held and Al and Cu outermost. That cell is monoclinic, with β = 124.9°. In rev-vdW-DF2 it had the lowest surface energy of 43 endings of 6 low-index faces that aren't polar, each in its smallest cell, at chemical potentials midway between those of the film's equilibria with its two neighbouring solids.", "dft": "Plane-wave PAW DFT in our DFT code. Each adsorbed fragment and each step was calculated alone on a slab about 11 to 14 Å wide. Learned potentials proposed poses and paths, and rev-vdW-DF2 gave the structures and the adsorbates' harmonic vibrations. r²SCAN+rVV10, optB88-vdW and RPBE are single points on those. optB88-vdW is close kin to rev-vdW-DF2, so their agreement shows little. RPBE has no dispersion, and can leave a molecule unbound on those structures, which acts as a false barrier to its landing, so its kinetics means little for bulky precursors.", "network": "The steps were listed by rule: the loss of each ligand, the scissions of small fragments, chosen transfers of H and of ligands, and the ways to volatile products. A step outside that list may be faster. A metal complex or silane that any of our cycles doses is taken only in the pose in which it lands, even where a step makes it on the face. Some have a form that is lower by 0.2 to about 2 eV, so such a step can be far too slow. A larger ligand breaks down only by the one or two routes that a rough search with the learned potential PET-MAD found easiest, and takes H in one order. That choice matters: for one Ru precursor, adding other cycles' carbon fragments cut the growth 7 to 600 times, and the precursor's own deposition thousands of times. The co-reactant by itself runs on all this cycle's steps, which depend on the precursor's ligands, so its own deposit, and whether growth counts as self-limited, can differ greatly between cycles on one face.", "rates": "Harmonic transition-state theory, on the adsorbates' own modes less a saddle's lowest, with those under 50 cm⁻¹ raised to that, and ideal gases with their full entropy. There's no tunnelling, and equivalent paths count once. Diffusion and a molecule's landing in its adsorbed state are assumed to have no barrier. An atom joins or leaves a solid, with no barrier, as a bare adatom. On a flat face a lone one usually lies well above the solid, so the last ligand may leave more easily at a real step or island. A metal atom can also do so with one of the face's O, as at a kink, and in a further run with one halogen. Either can give etching, which may or may not be real. Where DFT's layers of a compound film's own elements, or of Al or Zn, gather into islands, atoms also pass straight between those and the solids, which can speed etching as well as growth, though a step's values are a lone adatom's. Other atoms first have to leave theirs.", "simulation": "Our own mean-field rate equations, with 15 sites a nm² and nothing fitted to measurements, ran from the clean face for up to 100 cycles. Residues can go on building up for thousands, so even a growth that isn't marked as still changing may later fall, or stop. By-products never return, one with a metal, Si or B but no C or H leaves no faster than its vapour pressure in that functional allows (where it isn't also a reactant, and the calculated solids and 100 Pa of O2 can make it up; RPBE's is often many powers of ten above the others', and can give false etching), and the face keeps its structure. In a cycle, residues stay on top and block the face, and a solid that their chemical potentials favour is only noted. The precursor was also run by itself, on the steps that all its cycles on this face share, and once more with its metal's carbides, nitrides, oxides and phosphides free to grow and one atomic layer of the film within reach. Any carbon of its own can also become graphite, with no barrier, in a third such run, and in no other. In those three its own O, and its N except on a nitride, are crowded as its other fragments are. No other solid has a surface of its own, so the model can miss the growth of an oxide that ends a real window. The cycles ended sooner only where they repeated exactly, or were very slow to integrate. Any others are marked as still changing if their deposit varied by over 5% plus 0.005 atoms a nm² in the last 30, unless they swing. A swing's mean can depend on the time steps. The metal and each calculated compound of the film's two elements can grow, with no barrier to nucleation or to mixing, though a bare metal atom reaches a compound only through its pure solid, and one atomic layer of the earlier film can react in each cycle, or in the whole of a reactant's run by itself. Many windows rest on that depth. Bare foreign adatoms that are under 1e-20 a site name no solid, unless the face also holds islands of them, or bare carbon chains.", "crowding": "A fragment's binding weakens as in DFT's layers of it, or of one with the same two or more atoms other than H, and steeply beyond the densest, which a small cell can make too sharp for a large ligand. Any other, and NH3, is raised by the layer's spreading pressure times its van der Waals footprint, and if it's volatile by at most its binding. Any attraction in DFT's layers is left out, unless single atoms gather into islands. A gas with a calculated vapour pressure counts as volatile above 1e-4 Pa, a sharp switch that can itself start or stop the growth. Only this cycle's own layers lend their curves, so another cycle on this face may crowd the same fragment differently. A molecule that may lie on top of the layer takes almost no room, so one that evaporates slowly can pile up past a layer. A metal complex's saddle is raised as its reactants are, and any other by the mean of its two sides. There are no hydrogen bonds between unlike species, so NH3 and H2O are hindered too much. In 5678 of our rev-vdW-DF2 calculations of a fragment or a saddle in a layer of another, made after this rule was chosen, the mean rise was 0.52 eV, and 0.80 eV by this rule, whose mean error was 0.50 eV (77% of the rises' mean size). 40% of those layers were of O, CO, Cl or F, and 75% on pure metals. A full layer can jam, since a step's products need their whole size in it, which can give a false lack of growth. Growth can be very sensitive to those sizes: making one residue 7% smaller cut one cycle's a hundredfold, and giving fragments that differ only in H their own sizes, in place of one, moved some onsets by over 200 K, in several functionals alike. The model also assumes that H crowds only H, that bare metal atoms crowd only each other, that a co-reactant's own O, N, halogen, Si, B, Al or Zn species crowd only each other (but for O beside a halide or oxide precursor), and that all the rest crowd each other. In DFT's layers those groups do crowd each other. The assumption stands in for a real layer's defects and for reactions on top of it, so the groups' amounts can add up to more than a real face holds. One further run has a single group. Where a layer was calculated in two cells, and its lone fragment binds more strongly in the wider one than in the narrower, that gain is left out, as is any smaller repulsion."}, "checks_against_measurements": ["This model missed our pass mark against published processes (70% of each outcome right, and temperatures within 50 K, better than guessing their median and 75% in order). So did an earlier version, whose cases guided its changes. It ran at its own doses, on flat faces, and is fitted to no case, but wasn't built blind to any. Growth counted, self-limited or not, at any temperature that the paper tried, unless one foreign solid stayed favoured. The figures are rev-vdW-DF2's. Its new cases are too few for a pass. Of 6 processes that grew the metal, it grew it in 3, but all of those are just old cases with one more dose. In 6 that grew an oxide or a nitride, it grew no metal, but nothing else either. For 7 precursors, its temperatures of decomposition were a mean 219 K from the published ones (42% of the absolute temperature; +162 K with its sign), or 120 K (23%; +40 K) if their carbon can become graphite, against 85 K for guessing their median. Many of the published ones are only upper bounds, and one is disputed. On the old cases, which are no test of the changes, it grew the metal in 19 of the 24 that did (RPBE in 4, and rev-vdW-DF2 in 2 if every adsorbate crowds every other), and wrongly in 3 of the 11 that didn't. It was off by 78 K (16%; +58 K) in 18 lowest reported temperatures of growth, against 47 K for guessing, and by 267 K (50%; +255 K) in 8 of decomposition, or 126 K (24%; +37 K) with graphite, against 86 K. Temperatures outside 50 to 650 °C count as those ends, and without graphite 9 of the 15 precursors didn't decompose below 650 °C. Most of the processes that grew the metal burn the ligands of Ru, Rh or Ir, and none confirms the model's growth from a chloride, or of a silicide or an aluminide.", "The model also missed our pass mark on published processes for Co, Cu, Ni, Pt, W and four nitrides, with no silicide or aluminide among them. They were listed beforehand, but the model was then changed after runs on closely related cycles, and a few weren't calculated. In rev-vdW-DF2 it grew the metal in 13 of 15 that did (7 if every adsorbate crowds every other, and 4 in RPBE), though two of those were only a Cu precursor's own decomposition. The count stayed at 13 until more of nitrogen's steps were added, which made it 14, but that came after these results had been seen, so the gain is no test. It grew the metal in just 2 of 12 more that had been set aside as poorer tests. It grew a conducting nitride in 2 of 10 that did, and only from 450 °C. Of 28 that gave an oxide, another nitride or nothing, it wrongly grew the conductor in 11 (4 with that crowding), and nothing in 14. With O₂ or O₃ as the only co-reactant, all 12 processes of Co, Cu, Ni and W really gave oxides, but it gave the metal in 7. It was off by a mean 122 K (23% of the absolute temperature; +89 K with its sign) in 11 lowest reported temperatures of growth, most of all on the nitrides, against 79 K for guessing their median. In 11 temperatures of decomposition, many only bounds and none on Cu or Ni, it was off by 264 K (51%; +264 K), or 135 K (26%; +84 K) with graphite, against 66 K. Those figures count as 650 °C the 2 that didn't grow below that, and the 7 that didn't decompose (1 with graphite).", "Against the tabulated enthalpies of 26 whole reactions of 12 precursors (halides, carbonyls and RuO₄), for each molecule of precursor, the mean absolute error was 1.57 eV (47% of the mean size) in rev-vdW-DF2, 1.59 (47%) in r²SCAN+rVV10, 1.94 (57%) in optB88-vdW and 1.76 (52%) in RPBE. Every one was too far uphill in every method, so the methods' spread doesn't show this error. VASP repeated three of them in all but RPBE, and was a further 0.05 to 0.36 eV uphill (2% to 13% of the error). In rev-vdW-DF2, 93 differences between them of over 0.3 eV (5.1 on average) were 15% off, and 95% had the right sign. So rev-vdW-DF2 missed our pass mark (0.5 eV and 15%). For 3 that burn two precursors' ligands, the mean absolute error was 5.53 eV (8.9% of the mean size) in rev-vdW-DF2, 4.46 (7.1%) in r²SCAN+rVV10, 5.67 (9.1%) in optB88-vdW and 4.88 (7.8%) in RPBE. So rev-vdW-DF2 missed our pass mark (the same).", "Against 15 barriers of small molecules on Ru, Rh, Ir and NiAl, derived from measurements (three are those of functionals that match molecular beams, one of them RPBE), the mean absolute error was 0.41 eV (46% of the mean size) in rev-vdW-DF2, 0.50 (55%) in r²SCAN+rVV10, 0.35 (39%) in optB88-vdW and 0.16 (18%) in RPBE. On average rev-vdW-DF2 put the 7 from the gas 0.56 eV (77%) too low, the 5 splittings on the surface 0.29 eV (31%) too low and the 3 recombinations 0.28 eV (22%) too high. In rev-vdW-DF2, 29 differences between them of over 0.2 eV (0.87 on average) were 58% off, and 86% had the right sign. So rev-vdW-DF2 missed our pass mark (0.2 eV and 25%, with differences under 50% off and 85% right in sign). RPBE met it. Trends between faces are barely tested. No measured case had a halogen, a precursor or a large ligand, or was on Mo or a silicide.", "Against 9 binding energies of H, O and small molecules on Ru, Rh and Ir, derived from measurements, the mean absolute error was 0.33 eV (29% of the mean size) in rev-vdW-DF2, 0.49 (43%) in r²SCAN+rVV10, 0.33 (29%) in optB88-vdW and 0.29 (25%) in RPBE. In rev-vdW-DF2, all of them were too strong. RPBE's error is mostly that of NH₃ and two alkanes, which it binds too weakly or not at all. In rev-vdW-DF2, 7 differences between them of over 0.2 eV (0.61 on average) were 25% off, and 100% had the right sign. So rev-vdW-DF2 missed our pass mark (0.2 eV and 25%, with differences under 50% off and 85% right in sign). Trends between faces are barely tested. No measured case had a halogen, a precursor or a large ligand, or was on Mo or a compound."], "this_network": {"fragments": 119, "steps": {"with a saddle": 148, "with no saddle on their lowest proposed path": 4, "with an estimated top": 5, "dropped, since a fragment of theirs falls apart by itself": 1}, "layers": 16}, "how_steps_are_given": "Each functional's list is the reaction energy and the barrier (electronic, in eV), and log10 of the rate constant per second at 200, 300 and 400 °C. All are for the bare face, and count from reactants that lie apart, so crowding changes them. A rate is the constant times each reactant's coverage, and a landing's is for one site at its dose's pressure. The bonds and the prefactor are rev-vdW-DF2's, and the prefactor goes with the electronic barrier at 300 °C. The lists of fastest steps rank only scissions, chosen transfers and desorption, and not additions or most other reverse steps, which may be faster.", "cycle": {"simulation": "rev-vdW-DF2's at 400 °C", "outcome": "no growth of CuAl, with solid C favoured; the co-reactant by itself, from the clean face, goes on depositing its own metal", "route": "A closed route for one unit of film, which doesn't run at any useful rate. It's pieced together from the commonest steps in any of that simulation's cycles, with a preference for taking up a co-reactant and for ordinary by-products.", "net": {"reaction": "Cu(hfac)(cod)(g) + 2 Al(C2H5)3(g) → CuAl(s) + Al(C2H5)2(hfac)(g) + cod(g) + 2 C2H4(g) + 2 C2H6(g)", "electronic energy, and free energy at 200, 300 and 400 °C with each gas at 1 bar, in eV": {"rev-vdW-DF2": [-2.17, -3.99, -4.35, -4.7], "r²SCAN+rVV10": [-2.19, -4.01, -4.37, -4.72], "optB88-vdW": [-2.04, -3.86, -4.22, -4.57], "RPBE": [-2.46, -4.28, -4.64, -4.99]}, "agreement": "The functionals agree on the sign at 300 °C, where they differ by up to 0.42 eV, or 10% of its mean size.", "by_other_methods": {"about": "Enthalpy at 298 K, partly from measurement. The gases and the solid's free atoms are in each method, in Gaussians, with rev-vdW-DF2's vibrations. The atoms condense by their elements' measured enthalpies of sublimation (CRC Handbook, 2000), and a compound forms from its elements in rev-vdW-DF2. It has no spin–orbit coupling, whose lowering of a heavy atom would put deposition further downhill. No rate or simulation uses it. Against the tabulated enthalpies of 12 reductions of gaseous halides and oxides by H₂, the mean absolute error was 0.46 eV (20% of the mean size) in ωB97M-V, 0.55 (23%) in ωB97M(2) and 0.35 (15%) in CCSD(T). So ωB97M-V missed our pass mark (0.5 eV and 15%). On the 26 reactions by which the slabs' methods were checked, the mean absolute error was 0.72 eV (21% of the mean size) in ωB97M-V, 0.85 (25%) in ωB97M(2) and 0.32 (9.4%) in CCSD(T). On the 3 that burn ligands, the mean absolute error was 1.68 eV (2.7% of the mean size) in ωB97M-V, 1.68 (2.7%) in ωB97M(2) and 0.32 (2.1%) in CCSD(T) (on the 1 that gave a value). No scored case had Rh or Ir.", "enthalpy_at_25_°C_eV": {"ωB97M-V": -2.12, "ωB97M(2)": -1.76}}}, "doses": [{"dose": "Cu(hfac)(cod)", "sum": "13/5 CuAl(s) + Cu(hfac)(cod)(g) → 2/5 Cu9Al4(s) + Al(hfac)* + cod(g)", "steps": [{"step": "Cu(hfac)(cod)(g) → Cu(hfac)(cod)*", "rev-vdW-DF2": [-3.26, 0.0, 3.6, 3.6, 3.5], "r²SCAN+rVV10": [-3.56, 0.0, 3.6, 3.6, 3.5], "optB88-vdW": [-3.63, 0.0, 3.6, 3.6, 3.5], "RPBE": [-1.13, 0.0, 3.6, 3.6, 3.5]}, {"step": "Cu(hfac)(cod)* → Cu(cod)* + hfac*", "note": "Its lowest proposed path had no saddle. Any further barrier is the height of a pose on that path over the lowest one.", "rev-vdW-DF2": [-0.78, 0.0, 13.0, 13.1, 13.1], "r²SCAN+rVV10": [-0.73, 0.0, 13.0, 13.1, 13.1], "optB88-vdW": [-0.65, 0.0, 13.0, 13.1, 13.1], "RPBE": [-0.47, 0.35, 9.1, 9.7, 10.2], "log10_prefactor": 13.1}, {"step": "Cu(cod)* → Cu* + cod*", "rev-vdW-DF2": [0.15, 0.94, 3.1, 4.9, 6.1], "r²SCAN+rVV10": [0.62, 1.47, -2.5, 0.2, 2.2], "optB88-vdW": [-0.08, 0.7, 5.7, 7.0, 7.9], "RPBE": [-0.13, 0.56, 7.2, 8.2, 8.9], "bonds_at_the_saddle": "Cu–C 4.13 Å", "log10_prefactor": 13.2}, {"step": "cod* → cod(g)", "rev-vdW-DF2": [1.38, 1.38, 3.5, 6.0, 7.8], "r²SCAN+rVV10": [1.35, 1.35, 3.8, 6.3, 8.0], "optB88-vdW": [1.53, 1.53, 1.9, 4.7, 6.6], "RPBE": [0.26, 0.26, 13.0, 13.1, 13.1], "log10_prefactor": 18.1}, {"step": "Cu* → Cu(s)", "reaction_energy_eV": {"rev-vdW-DF2": -0.56, "r²SCAN+rVV10": -0.84, "optB88-vdW": -0.5, "RPBE": -0.47}}, {"step": "9/5 CuAl(s) → 1/5 Cu9Al4(s) + Al*", "times": "13/9", "reaction_energy_eV": {"rev-vdW-DF2": 0.4, "r²SCAN+rVV10": 0.63, "optB88-vdW": 0.31, "RPBE": 0.45}}, {"step": "Al* + hfac* → Al(hfac)*", "rev-vdW-DF2": [-0.4, 2.2, 4.1, 5.4], "r²SCAN+rVV10": [-0.58, 1.03, 2.1, 4.0, 5.3], "optB88-vdW": [-0.32, 1.1, 1.4, 3.4, 4.8], "RPBE": [-0.17, 1.23, 0.0, 2.2, 3.8], "bonds_at_the_saddle": "Al–O 3.64 Å", "log10_prefactor": 13.1}, {"step": "9/4 Cu(s) + Al* → 1/4 Cu9Al4(s)", "times": "4/9", "reaction_energy_eV": {"rev-vdW-DF2": -0.84, "r²SCAN+rVV10": -1.13, "optB88-vdW": -0.69, "RPBE": -0.91}}]}, {"dose": "Al(C2H5)3", "sum": "2/5 Cu9Al4(s) + Al(hfac)* + 2 Al(C2H5)3(g) → 18/5 CuAl(s) + Al(C2H5)2(hfac)(g) + 2 C2H4(g) + 2 C2H6(g)", "steps": [{"step": "Al(C2H5)3(g) → Al(C2H5)3*", "times": "2", "rev-vdW-DF2": [-1.5, 0.0, 4.9, 4.8, 4.8], "r²SCAN+rVV10": [-1.74, 0.0, 4.9, 4.8, 4.8], "optB88-vdW": [-1.55, 0.0, 4.9, 4.8, 4.8], "RPBE": [-0.22, 0.0, 1.0, 0.8, 0.6]}, {"step": "Al(C2H5)3* → Al(C2H5)2* + C2H5*", "times": "2", "rev-vdW-DF2": [-0.4, 0.02, 11.9, 11.9, 12.0], "r²SCAN+rVV10": [-0.27, 0.05, 11.6, 11.7, 11.8], "optB88-vdW": [-0.42, 0.02, 11.9, 12.0, 12.0], "RPBE": [-0.47, 0.0, 12.3, 12.3, 12.3], "bonds_at_the_saddle": "Al–C 2.71 Å", "log10_prefactor": 12.2}, {"step": "Al(C2H5)2* → Al(C2H5)* + C2H5*", "times": "2", "rev-vdW-DF2": [-0.25, 0.32, 9.6, 10.2, 10.6], "r²SCAN+rVV10": [-0.01, 0.45, 8.2, 9.1, 9.6], "optB88-vdW": [-0.35, 0.26, 10.2, 10.7, 11.0], "RPBE": [-0.43, 0.31, 9.7, 10.3, 10.7], "bonds_at_the_saddle": "Al–C 3.46 Å", "log10_prefactor": 13.0}, {"step": "Al(hfac)* + C2H5* → Al(C2H5)(hfac)*", "rev-vdW-DF2": [-0.56, 1.4, 3.3, 4.6], "r²SCAN+rVV10": [-0.78, 0.89, 2.8, 4.5, 5.6], "optB88-vdW": [-0.57, 1.05, 1.2, 3.1, 4.4], "RPBE": [-0.66, 1.06, 1.0, 2.9, 4.3], "bonds_at_the_saddle": "Al–C 2.26 Å", "log10_prefactor": 12.3}, {"step": "Al(C2H5)(hfac)* + C2H5* → Al(C2H5)2(hfac)*", "rev-vdW-DF2": [0.71, 1.24, -1.7, 0.6, 2.2], "r²SCAN+rVV10": [0.69, 1.13, -0.5, 1.6, 3.1], "optB88-vdW": [0.7, 1.31, -2.4, 0.0, 1.7], "RPBE": [0.82, 1.55, -5.0, -2.1, -0.1], "bonds_at_the_saddle": "Al–C 2.15 Å", "log10_prefactor": 11.5}, {"step": "Al(C2H5)2(hfac)* → Al(C2H5)2(hfac)(g)", "rev-vdW-DF2": [2.87, 2.87, -10.0, -4.7, -1.1], "r²SCAN+rVV10": [3.13, 3.13, -12.7, -7.0, -3.0], "optB88-vdW": [3.16, 3.16, -13.1, -7.3, -3.3], "RPBE": [0.69, 0.69, 13.0, 13.1, 13.1], "log10_prefactor": 20.5}, {"step": "C2H5* → C2H4* + H*", "times": "2", "rev-vdW-DF2": [0.14, 1.32, -0.4, 1.8, 3.3], "r²SCAN+rVV10": [0.28, 1.39, -1.2, 1.1, 2.7], "optB88-vdW": [0.04, 1.36, -0.9, 1.4, 3.0], "RPBE": [0.29, 1.49, -2.2, 0.2, 2.0], "bonds_at_the_saddle": "C–H 1.64 Å", "log10_prefactor": 13.3}, {"step": "Al(C2H5)* + H* → Al* + C2H6*", "times": "2", "rev-vdW-DF2": [-0.15, 1.24, -0.5, 1.8, 3.4], "r²SCAN+rVV10": [-0.19, 1.14, 0.6, 2.7, 4.2], "optB88-vdW": [-0.08, 1.38, -1.9, 0.6, 2.4], "RPBE": [-0.15, 1.34, -1.5, 1.0, 2.7], "bonds_at_the_saddle": "Al–C 2.26 Å, C–H 1.53 Å", "log10_prefactor": 12.8}, {"step": "C2H4* → C2H4(g)", "times": "2", "rev-vdW-DF2": [1.38, 1.38, 2.6, 5.0, 6.7], "r²SCAN+rVV10": [1.38, 1.38, 2.6, 5.1, 6.8], "optB88-vdW": [1.48, 1.48, 1.5, 4.2, 6.0], "RPBE": [0.81, 0.81, 8.6, 10.0, 11.0], "log10_prefactor": 17.2}, {"step": "C2H6* → C2H6(g)", "times": "2", "rev-vdW-DF2": [0.22, 0.22, 11.7, 11.9, 12.1], "r²SCAN+rVV10": [0.24, 0.24, 11.5, 11.8, 12.0], "optB88-vdW": [0.28, 0.28, 11.1, 11.5, 11.7], "RPBE": [-0.11, 0.0, 13.0, 13.1, 13.1], "log10_prefactor": 13.9}, {"step": "1/5 Cu9Al4(s) + Al* → 9/5 CuAl(s)", "times": "2", "reaction_energy_eV": {"rev-vdW-DF2": -0.4, "r²SCAN+rVV10": -0.63, "optB88-vdW": -0.31, "RPBE": -0.45}}]}]}, "competing_reactions": {"fastest_steps_of_each_reactant_and_ligand": {"Cu(hfac)(cod)*": [{"step": "Cu(hfac)(cod)* → Cu(cod)* + hfac*", "values": "as above"}, {"step": "Cu(hfac)(cod)* → Cu(CF2C(O)CHC(CF3)O)(cod)* + F*, with no saddle by assumption", "note": "Many starts of Cu(hfac)(cod)* fell apart as they relaxed on the learned potential PET-MAD, so the simulation lets it split and rejoin with no saddle, beside any path that has one. DFT didn't test that.", "reaction_energy_eV": {"rev-vdW-DF2": -1.88, "r²SCAN+rVV10": -1.76, "optB88-vdW": -2.05, "RPBE": -1.58}}, {"step": "Cu(hfac)(cod)* → Cu(hfac)* + cod*", "rev-vdW-DF2": [-0.75, 0.47, 9.0, 9.8, 10.4], "r²SCAN+rVV10": [-0.55, 0.67, 6.8, 8.0, 8.9], "optB88-vdW": [-0.78, 0.43, 9.4, 10.1, 10.7], "RPBE": [-0.61, 0.52, 8.5, 9.4, 10.0], "bonds_at_the_saddle": "Cu–C 3.60 Å", "log10_prefactor": 14.0}, {"step": "Cu(hfac)(cod)* → Cu(hfac)(cod)(g)", "rev-vdW-DF2": [3.26, 3.26, -14.7, -8.7, -4.5], "r²SCAN+rVV10": [3.56, 3.56, -17.8, -11.3, -6.8], "optB88-vdW": [3.63, 3.63, -18.6, -11.9, -7.3], "RPBE": [1.13, 1.13, 8.1, 10.1, 11.4], "log10_prefactor": 20.0}], "Al(C2H5)3*": [{"step": "Al(C2H5)3* → Al(C2H5)2* + C2H5*", "values": "as above"}, {"step": "Al(C2H5)3* → Al(C2H5)3(g)", "rev-vdW-DF2": [1.5, 1.5, 3.3, 5.9, 7.7], "r²SCAN+rVV10": [1.74, 1.74, 0.7, 3.8, 5.9], "optB88-vdW": [1.55, 1.55, 2.7, 5.4, 7.3], "RPBE": [0.22, 0.22, 13.0, 13.1, 13.1], "log10_prefactor": 19.1}], "cod*": [{"step": "cod* → cod(g)", "values": "as above"}, {"step": "cod* → cyclo[CH2CH2CHCHCH2CHCHCH]* + H*", "rev-vdW-DF2": [0.24, 0.92, 4.1, 5.5, 6.5], "r²SCAN+rVV10": [0.3, 0.96, 3.6, 5.1, 6.2], "optB88-vdW": [0.18, 0.94, 3.8, 5.3, 6.3], "RPBE": [0.57, 1.26, 0.4, 2.5, 4.0], "bonds_at_the_saddle": "C–H 1.81 Å", "log10_prefactor": 13.6}], "hfac*": [{"step": "hfac* → CF2C(O)CHC(CF3)O* + F*", "rev-vdW-DF2": [-1.87, 0.01, 12.6, 12.6, 12.6], "r²SCAN+rVV10": [-1.89, 0.0, 12.9, 12.8, 12.8], "optB88-vdW": [-1.96, 0.0, 12.7, 12.7, 12.7], "RPBE": [-2.03, 0.06, 12.0, 12.1, 12.1], "bonds_at_the_saddle": "C–F 1.57 Å", "log10_prefactor": 12.6}, {"step": "hfac* → CF3C(O)CC(CF3)O* + H*", "rev-vdW-DF2": [0.68, 1.77, -3.5, -0.4, 1.7], "r²SCAN+rVV10": [0.75, 1.81, -3.9, -0.8, 1.4], "optB88-vdW": [0.67, 1.91, -4.9, -1.7, 0.6], "RPBE": [0.55, 1.67, -2.4, 0.5, 2.5], "bonds_at_the_saddle": "C–H 1.56 Å", "log10_prefactor": 15.1}], "C2H5*": [{"step": "C2H5* → C2H4* + H*", "values": "as above"}, {"step": "C2H5* → CH3CH* + H*", "rev-vdW-DF2": [0.54, 1.71, -4.1, -1.2, 0.8], "r²SCAN+rVV10": [0.73, 1.84, -5.5, -2.4, -0.1], "optB88-vdW": [0.44, 1.75, -4.5, -1.5, 0.6], "RPBE": [0.64, 1.8, -5.0, -1.9, 0.2], "bonds_at_the_saddle": "C–H 1.65 Å", "log10_prefactor": 13.8}, {"step": "C2H5* → CH2* + CH3*", "rev-vdW-DF2": [0.05, 2.33, -11.1, -6.8, -3.9], "r²SCAN+rVV10": [0.14, 2.35, -11.4, -7.1, -4.1], "optB88-vdW": [-0.07, 2.36, -11.5, -7.2, -4.1], "RPBE": [0.08, 2.41, -12.0, -7.6, -4.5], "bonds_at_the_saddle": "C–C 2.25 Å", "log10_prefactor": 13.6}]}, "the_precursor_alone": {"about": "One dose and purge of the precursor on the clean face at 400 °C, in rev-vdW-DF2's simulation.", "gases_given_off_less_taken_up_per_nm2": {"Cu(hfac)(cod)(g)": -1.1, "H2(g)": 0.86, "cod(g)": 0.52, "cyclo[CHCHCHCHCHCHCHCH](g)": 0.34, "cyclo[CH2CH2CHCHCHCHCHCH](g)": 0.19}, "left_on_each_nm2": {"F*": 6.3, "O*": 1.1, "CCCHC(C)O*": 1.0, "Al*": 0.78, "Cu*": 0.3}, "one_of_its_routes": "4/5 CuAl(s) + Cu(hfac)(cod)(g) → 1/5 Cu9Al4(s) + cod(g) + CCCHC(C)O* + 6 F* + O*", "steps": [{"step": "Cu(hfac)(cod)(g) → Cu(hfac)(cod)*", "values": "as above"}, {"step": "Cu(hfac)(cod)* → Cu(CF2C(O)CHC(CF3)O)(cod)* + F*, with no saddle by assumption", "values": "as above"}, {"step": "Cu(CF2C(O)CHC(CF3)O)(cod)* → Cu(cod)* + CF2C(O)CHC(CF3)O*", "rev-vdW-DF2": [-0.77, 10.4, 11.1, 11.6], "r²SCAN+rVV10": [-0.86, 0.35, 10.2, 10.9, 11.5], "optB88-vdW": [-0.56, 0.38, 9.9, 10.7, 11.2], "RPBE": [-0.91, 0.0, 13.0, 13.1, 13.1], "bonds_at_the_saddle": "Cu–O 2.77 Å", "log10_prefactor": 14.0}, {"step": "CF2C(O)CHC(CF3)O* → CF3C(O)CHC(CF)O* + F*", "note": "Its lowest proposed path had no saddle. Any further barrier is the height of a pose on that path over the lowest one.", "rev-vdW-DF2": [-1.8, 0.08, 12.2, 12.3, 12.4], "r²SCAN+rVV10": [-1.74, 0.1, 12.0, 12.1, 12.2], "optB88-vdW": [-1.96, 0.04, 12.5, 12.6, 12.6], "RPBE": [-1.72, 0.14, 11.5, 11.7, 11.9], "log10_prefactor": 13.0}, {"step": "CF3C(O)CHC(CF)O* → CF2C(O)CHC(CF)O* + F*", "rev-vdW-DF2": [-1.53, 0.24, 10.1, 10.5, 10.8], "r²SCAN+rVV10": [-1.55, 0.23, 10.2, 10.6, 10.9], "optB88-vdW": [-1.69, 0.21, 10.4, 10.7, 11.0], "RPBE": [-1.03, 0.4, 8.4, 9.2, 9.7], "bonds_at_the_saddle": "C–F 1.58 Å", "log10_prefactor": 12.6}, {"step": "Cu(cod)* → Cu* + cod*", "values": "as above"}, {"step": "cod* → cod(g)", "values": "as above"}, {"step": "CF2C(O)CHC(CF)O* → CC(O)CHC(CF2)O* + F*", "rev-vdW-DF2": [-2.48, 0.4, 8.9, 9.6, 10.2], "r²SCAN+rVV10": [-2.61, 0.4, 8.9, 9.6, 10.2], "optB88-vdW": [-2.48, 0.42, 8.6, 9.4, 10.0], "RPBE": [-2.77, 0.37, 9.2, 9.9, 10.4], "bonds_at_the_saddle": "C–F 1.72 Å", "log10_prefactor": 13.1}, {"step": "CC(O)CHC(CF2)O* → CC(O)CHC(CF)O* + F*", "rev-vdW-DF2": [-1.58, 0.18, 11.2, 11.5, 11.7], "r²SCAN+rVV10": [-1.69, 0.16, 11.5, 11.7, 11.9], "optB88-vdW": [-1.72, 0.12, 11.9, 12.1, 12.2], "RPBE": [-1.39, 0.28, 10.2, 10.7, 11.0], "bonds_at_the_saddle": "C–F 1.82 Å", "log10_prefactor": 13.1}, {"step": "CC(O)CHC(CF)O* → CC(O)CHC(C)O* + F*", "rev-vdW-DF2": [-2.13, 0.15, 12.2, 12.4, 12.6], "r²SCAN+rVV10": [-2.06, 0.29, 10.7, 11.2, 11.5], "optB88-vdW": [-2.17, 0.09, 12.8, 12.9, 13.0], "RPBE": [-2.11, 0.1, 12.8, 12.9, 13.0], "bonds_at_the_saddle": "C–F 1.93 Å", "log10_prefactor": 13.7}, {"step": "CC(O)CHC(C)O* → CCCHC(C)O* + O*", "rev-vdW-DF2": [-0.87, 0.96, 3.5, 5.2, 6.5], "r²SCAN+rVV10": [-0.66, 1.09, 2.1, 4.1, 5.5], "optB88-vdW": [-1.11, 0.77, 5.5, 6.9, 7.9], "RPBE": [-0.94, 0.9, 4.1, 5.8, 6.9], "bonds_at_the_saddle": "C–O 1.90 Å", "log10_prefactor": 13.7}, {"step": "Cu* → Cu(s)", "values": "as above"}, {"step": "9/5 CuAl(s) → 1/5 Cu9Al4(s) + Al*", "times": "4/9", "values": "as above"}, {"step": "9/4 Cu(s) + Al* → 1/4 Cu9Al4(s)", "times": "4/9", "values": "as above"}]}, "by_thermodynamics": {"about": "Each reactant's most favourable overall reaction by itself or with the film, whatever its rate, among the calculated solids and this network's gases, by rev-vdW-DF2's free energy at 300 °C.", "Cu(hfac)(cod)": {"reaction": "151/5 CuAl(s) + Cu(hfac)(cod)(g) → 52/15 Cu9Al4(s) + 2/3 Al2O3(s) + 13/4 Al4C3(s) + 2 AlF3(s) + 13/4 CH4(g)", "electronic energy, and free energy at 200, 300 and 400 °C with each gas at 1 bar, in eV": {"rev-vdW-DF2": [-27.51, -28.57, -28.67, -28.8], "r²SCAN+rVV10": [-30.35, -31.41, -31.51, -31.64], "optB88-vdW": [-30.02, -31.08, -31.18, -31.31], "RPBE": [-22.16, -23.22, -23.32, -23.45]}, "agreement": "The functionals agree on the sign at 300 °C, where they differ by up to 8.19 eV, or 29% of its mean size."}, "Al(C2H5)3": {"reaction": "18/5 CuAl(s) + Al(C2H5)3(g) → 2/5 Cu9Al4(s) + 3/4 Al4C3(s) + 15/4 CH4(g)", "electronic energy, and free energy at 200, 300 and 400 °C with each gas at 1 bar, in eV": {"rev-vdW-DF2": [-2.62, -4.14, -4.41, -4.67], "r²SCAN+rVV10": [-2.96, -4.48, -4.74, -5.01], "optB88-vdW": [-2.78, -4.3, -4.57, -4.83], "RPBE": [-2.06, -3.58, -3.85, -4.11]}, "agreement": "The functionals agree on the sign at 300 °C, where they differ by up to 0.89 eV, or 20% of its mean size."}}, "decomposition_in_the_gas": {"method": "Single points in Gaussian bases in our DFT code, on PBE0-D3(BJ) structures, for the single steps that a search with the learned potential OrbMol-v2 found likeliest. Saddles have transition-state theory's rates, and bonds that break without one a ceiling, from rejoining at every collision. The rates are for 10 Pa of the vapour in 100 Pa of N2, and are forward ones alone, so less is lost where the products rejoin. Surfaces, chains and routes of several steps aren't counted, and can be far faster. Against 5 measured rates of silanes' and aluminium alkyls' eliminations at high pressure, the rates were off by a mean factor of 18.1 in ωB97M-V, 19.8 in PBE0-D3(BJ) and 86.0 in r²SCAN-D4. As free-energy barriers, in ωB97M-V, 8 differences between them of over 0.2 eV (0.68 on average) were 29% off, and 100% had the right sign. So ωB97M-V missed our pass mark (tenfold, with differences under 50% off and 85% right in sign). No transition metal's rate was checked, nor the slowing at low pressure. These rates aren't in the simulation.", "Cu(hfac)(cod)": {"fastest_at_400_°C": "Cu(hfac)(cod) → Cu(hfac) + cod", "doubts": ["A cyclic diene can pass its hydrogens to the metal and on to another ligand, or lose them as H2, in several steps, which the total lacks."], "log10 of a ceiling on the calculated channels' forward rate per second at 200, 300 and 400 °C": {"ωB97M-V": [0.4, 3.7, 6.0], "PBE0-D3(BJ)": [-0.7, 2.9, 5.3], "r²SCAN-D4": [-4.5, -0.3, 2.7], "ωB97M(2)": [-2.8, 1.1, 3.8]}}, "Al(C2H5)3": {"fastest_at_400_°C": "Al(C2H5)3 → AlH(C2H5)2 + C2H4", "log10 of the calculated channels' forward rate per second at 200, 300 and 400 °C": {"ωB97M-V": [-1.5, 1.0, 2.8], "PBE0-D3(BJ)": [-0.8, 1.6, 3.3], "r²SCAN-D4": [0.5, 2.6, 4.2], "ωB97M(2)": [-2.0, 0.6, 2.4], "CCSD(T)": [-1.8, 0.8, 2.6]}}}}, "simulated_growth": {"about": "Simulated every 25 °C. Growth is the metal's atoms a nm² in the last cycle, and counts from 0.15. It's unlimited, as in chemical vapour deposition, if it's over 30 or if a dose of the precursor by itself still deposits over a quarter as much after 200 to 1,900 s of it, on the shared steps, which lack any traps or routes that this cycle's add. That deposit may then still be changing, by tenfold or more. What one reactant deposits otherwise is named at about that share, and etching is a net loss of the metal. Such rates assume an endless supply of gas. Self-limited growth needn't be saturated, since the cycle may clear the residues that stop a reactant by itself. A window is where growth is self-limited, the metal's share of the deposit is within 9 at.% of the film's, the precursor doesn't go on depositing with its residues, and no foreign solid is named. One is named only if it's favoured at the end of every dose (in unlimited growth, of the precursor's), among the elements and the incomplete set of compounds, nearly all binary, that were calculated. The face also has to hold over one atom a nm² of each of its foreign elements, even if only in whole ligands, so a solid may be favoured within a window too. Of several, the one that gains most for each of its atoms is named, though another may be more stable. All four functionals put every checked deposition from a halide, a carbonyl or RuO4 too far uphill, by about half of its enthalpy's mean size, so a lack of growth, or etching, may be false even where they agree.", "doubt": "As the precursor lands, a ligand already lets go of much of its hold on the metal, so its binding includes that, and its first barriers aren't those of the whole molecule. Whether a search finds such a form is partly chance, and can make similar precursors' binding differ by over 2 eV. The precursor's carbon has no sink in the model's main runs, so any that stays shuts the face, and limits the growth by assumption. A lack of deposition by the precursor alone, or a window's upper end, is therefore no sign that it's stable. In the other limit, if its carbon can also become graphite with no barrier, which may be too easy, the precursor alone still stops up to 650 °C in rev-vdW-DF2. Other residues, or fragments that don't reach bare C, can still shut the face, so that is no sign of stability either. Near or below the simulated amounts of F*, DFT's layers rebuild the face or react, so their saturation is unsure, and a real face may go on reacting.", "rev-vdW-DF2": {"outcomes": {"50 to 125 °C": "no growth of CuAl, with solid Al2O3 favoured", "150 to 375 °C": "no growth of CuAl, with solid Al2O3 favoured; the co-reactant by itself, from the clean face, goes on depositing its own metal", "400 to 425 °C": "no growth of CuAl, with solid C favoured; the co-reactant by itself, from the clean face, goes on depositing its own metal", "450 to 500 °C": "no growth of CuAl, with solid Al2O3 favoured; the co-reactant by itself, from the clean face, goes on depositing its own metal", "525 to 575 °C": "the cycles deposit an excess of the co-reactant's metal, with solid Al2O3 favoured; the co-reactant by itself, from the clean face, goes on depositing its own metal", "600 to 650 °C": "the cycles deposit an excess of the co-reactant's metal, off the film's composition, with solid C favoured; the co-reactant by itself, from the clean face, goes on depositing its own metal"}, "°C": [100, 150, 200, 250, 300, 350, 400], "Cu in a cycle": [0, 0, 0, 0, 0, 0, 0], "Al in a cycle": [0, 0, 0, 0, 0, 0, 0.0085], "Cu from the precursor alone, with no sink for its carbon": [0, 0, 0, 0, 0, 0, 0], "Cu from the precursor alone, if its residues can form solids, and its carbon graphite, with no barrier": [0, 0, 0, 0, 0, 0, 0], "atoms from Al(C2H5)3 alone, in one dose after a long exposure of the clean face": [0, 0.3, 6.9, 86, 800, 5200, 26000], "still_changing_in_the_last_cycle": "425 to 450 and 500 °C", "C left in broken ligands by its first dose": [5.7, 5.7, 5.7, 5.6, 5.4, 5.2, 5.2], "at_400_°C_where_the_cycles_give_no_growth": {"left_on_each_nm2": {"F*": 5.2, "O*": 2.0, "Al*": 1.9, "CCCCC*": 0.74}, "most_limiting_step": "The face is still slowly filling with C and O, of which the doses remove less than they bring."}}, "r²SCAN+rVV10": {"outcomes": {"50 to 150 °C": "no growth of CuAl, with solid Al2O3 favoured", "175 to 200 °C": "no growth of CuAl, with solid Al2O3 favoured; the co-reactant by itself, from the clean face, goes on depositing its own metal", "225 to 275 °C": "no growth of CuAl, with solid C favoured; the co-reactant by itself, from the clean face, goes on depositing its own metal", "300 to 350 °C": "no growth of CuAl, with solid Al2O3 favoured; the co-reactant by itself, from the clean face, goes on depositing its own metal", "375 to 525 °C": "no growth of CuAl, with solid C favoured; the co-reactant by itself, from the clean face, goes on depositing its own metal", "550 to 575 °C": "no growth of CuAl, with solid Al2O3 favoured; the co-reactant by itself, from the clean face, goes on depositing its own metal", "600 °C": "the cycles deposit an excess of the co-reactant's metal, off the film's composition, with solid Al2O3 favoured; the co-reactant by itself, from the clean face, goes on depositing its own metal", "625 to 650 °C": "the cycles deposit an excess of the co-reactant's metal, off the film's composition, with solid Al4C3 favoured; the co-reactant by itself, from the clean face, goes on depositing its own metal"}, "°C": [100, 150, 200, 250, 300, 350, 400], "Cu in a cycle": [0, 0, 0, 0, 0, 0, 0], "Al in a cycle": [0, 0, 0, 0, 0, 0, 0.0055], "Cu from the precursor alone, with no sink for its carbon": [0.019, 0, 0, 0, 0, 0, 0], "Cu from the precursor alone, if its residues can form solids, and its carbon graphite, with no barrier": [0.019, 0, 0, 0, 0, 0, 0], "atoms from Al(C2H5)3 alone, in one dose after a long exposure of the clean face": [0, 0.042, 1.4, 19, 190, 1400, 7600], "still_changing_in_the_last_cycle": "500 to 575 °C", "C left in broken ligands by its first dose": [4.3, 6.0, 6.3, 6.1, 5.8, 5.8, 5.7], "at_400_°C_where_the_cycles_give_no_growth": {"left_on_each_nm2": {"F*": 6.2, "O*": 1.7, "CCCHC(C)O*": 0.87, "Al*": 0.56}, "most_limiting_step": "The face is still slowly filling with C and O, of which the doses remove less than they bring."}}, "optB88-vdW": {"outcomes": {"50 to 150 °C": "no growth of CuAl, with solid Al2O3 favoured", "175 to 575 °C": "no growth of CuAl, with solid Al2O3 favoured; the co-reactant by itself, from the clean face, goes on depositing its own metal", "600 to 625 °C": "the cycles deposit an excess of the co-reactant's metal, with solid Al2O3 favoured; the co-reactant by itself, from the clean face, goes on depositing its own metal", "650 °C": "the cycles deposit an excess of the co-reactant's metal, off the film's composition, with solid Al2O3 favoured; the co-reactant by itself, from the clean face, goes on depositing its own metal"}, "°C": [100, 150, 200, 250, 300, 350, 400], "Cu in a cycle": [0, 0, 0, 0, 0, 0, 0], "Al in a cycle": [0, 0, 0, 0, 0, 0, 0], "Cu from the precursor alone, with no sink for its carbon": [0, 0, 0, 0, 0, 0, 0], "Cu from the precursor alone, if its residues can form solids, and its carbon graphite, with no barrier": [0, 0, 0, 0, 0, 0, 0], "atoms from Al(C2H5)3 alone, in one dose after a long exposure of the clean face": [0, 0.095, 2.9, 35, 340, 2400, 13000], "still_changing_in_the_last_cycle": "450 to 500 and 550 to 575 °C", "C left in broken ligands by its first dose": [6.7, 6.0, 5.7, 5.7, 5.7, 5.6, 5.6], "at_400_°C_where_the_cycles_give_no_growth": {"left_on_each_nm2": {"F*": 6.8, "O*": 1.5, "Al*": 1.1, "CCCHC(C)O*": 0.78}, "most_limiting_step": "C2H5* → C2H4* + H*, in the dose and purge of Al(C2H5)3. Its barrier on the bare face is 1.36 eV. Made ten times faster both ways, it raises the growth a few cycles later from -2.2e-05 to 0.00012, the most of 16 tried that pile up no residue. Over the last 20 of 200 more cycles the mean growth is 0.00055 with that haste, and 5.1e-06 without."}}, "RPBE": {"outcomes": {"50 to 200 °C": "no growth of CuAl, with solid Al2O3 favoured", "225 to 400 °C": "no growth of CuAl, with solid Al2O3 favoured; the co-reactant by itself, from the clean face, goes on depositing its own metal", "425 to 450 °C": "no growth of CuAl, with solid C favoured; the co-reactant by itself, from the clean face, goes on depositing its own metal", "475 to 600 °C": "no growth of CuAl, with solid Al2O3 favoured; the co-reactant by itself, from the clean face, goes on depositing its own metal", "625 to 650 °C": "the cycles deposit an excess of the co-reactant's metal, with solid Al2O3 favoured; the co-reactant by itself, from the clean face, goes on depositing its own metal"}, "°C": [100, 150, 200, 250, 300, 350, 400], "Cu in a cycle": [0, 0, 0, 0, 0, 0, 0], "Al in a cycle": [0, 0, 0, 0, 0, 0, 0], "Cu from the precursor alone, with no sink for its carbon": [0, 0, 0, 0, 0, 0, 0], "Cu from the precursor alone, if its residues can form solids, and its carbon graphite, with no barrier": [0, 0, 0, 0, 0, 0, 0], "atoms from Al(C2H5)3 alone, in one dose after a long exposure of the clean face": [0, 0, 0.043, 0.72, 5.8, 44, 76], "still_changing_in_the_last_cycle": "500 to 525 and 575 to 650 °C", "C left in broken ligands by its first dose": [3.9, 3.7, 3.5, 3.4, 3.3, 3.1, 3.0], "at_400_°C_where_the_cycles_give_no_growth": {"left_on_each_nm2": {"F*": 4.9, "O*": 1.6, "Al*": 0.8, "Cu*": 0.73}, "most_limiting_step": "The face is still slowly filling with C and O, of which the doses remove less than they bring."}}, "rev-vdW-DF2, if every adsorbate crowds every other": {"50 to 175 °C": "no growth of CuAl, with solid Al2O3 favoured", "200 to 625 °C": "no growth of CuAl, with solid Al2O3 favoured; the co-reactant by itself, from the clean face, goes on depositing its own metal", "650 °C": "no growth of CuAl, with solid C favoured; the co-reactant by itself, from the clean face, goes on depositing its own metal"}}, "one_simulated_cycle": {"about": "Cycle 100 of rev-vdW-DF2's simulation at 400 °C, on each nm². Only the largest amounts are given.", "doses": [{"dose": "Cu(hfac)(cod)", "gases_given_off_less_taken_up": {}, "left_after_its_purge": {"F*": 5.2, "O*": 2.0, "Al*": 1.9, "CCCCC*": 0.74, "CCCHC(C)O*": 0.42, "Cu*": 0.11}, "change_in_solids": {}}, {"dose": "Al(C2H5)3", "gases_given_off_less_taken_up": {"C2H4(g)": 0.053, "Al(C2H5)3(g)": -0.026, "C2H6(g)": 0.025, "HF(g)": 0.013, "H2(g)": 0.01}, "left_after_its_purge": {"F*": 5.2, "O*": 2.0, "Al*": 1.9, "CCCCC*": 0.74, "CCCHC(C)O*": 0.41, "Cu*": 0.11}, "change_in_solids": {}}], "atoms_still_piling_up_in_each_cycle": {"Al": 0.018, "C": 0.0052}}, "simulated_window_up_to_400_°C": {"rev-vdW-DF2": "none", "r²SCAN+rVV10": "none", "optB88-vdW": "none", "RPBE": "none", "agreement": "No functional has one.", "rev-vdW-DF2, if every adsorbate crowds every other": "none"}}